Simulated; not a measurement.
{"formula": "SrAuCd", "space_group": "Pnma", "property": "Mössbauer parameters", "of": {"nucleus": "197Au"}, "method": {"name": "r²SCAN", "program": "dft", "known_error": "Those of linear gold(I) were 11 to 38% too small, and those of square-planar gold(III) up to 1.9 mm/s off, most of all where the measured one is near zero."}, "notes": ["Spin–orbit coupling is left out, which can move the gradients at and beside Au. In our tests it moved some heavy elements' by next to nothing, and Bi's in Bi₂Se₃ by over half.", "The line was fitted to shifts from −1.47 to +2.45 mm/s, so one outside that range may be further off."], "values": {"sites": {"Au": {"isomer_shift_mm_per_s": null, "quadrupole_splitting_mm_per_s": 2.39, "Vzz_1e21_V_per_m2": 20.5, "asymmetry": 0.79, "Vzz_axis": "at 84° to its shortest bond (to Cd)"}}}, "structure": {"cell": {"a": 7.711, "b": 4.547, "c": 8.925}, "sites": [["Sr", "4c", 0.0373, 0.25, 0.1843], ["Au", "4c", 0.2628, 0.25, 0.8774], ["Cd", "4c", 0.1438, 0.25, 0.5622]], "relaxed_in": "r²SCAN", "starting_structure": "a calculated one from the Materials Project"}, "ground_state": {"method": "r²SCAN", "program": "dft", "energy_above_hull_meV_per_atom": 0, "magnetic_order": "none"}, "notes_on_the_results": {"notes": ["The parameters are for atoms at rest. Velocities are for the γ ray of 77.3 keV. The splitting has the sign of eQVzz, for the ground level's tabulated quadrupole moment Q of +547 mb (Stone, IAEA, INDC(NDS)-0833, 2021).", "At Au the isomer shift comes out as +5.64 mm/s.", "By Löwdin's projections in the DFT code, Au's d orbitals hold 9.74 electrons, and dxy + dx²−y² − (dxz + dyz)/2 − dz² is +0.01, with z along the axis of Vzz. These counts move charge from anions to cations, so they compare only between sites with like neighbours, and to about 0.03 electron. A positive imbalance makes Vzz more positive, but uneven p orbitals, which aren't counted, often outweigh it.", "The isomer shift is against a source in Pt, from the density at the nucleus by a straight line that is fitted to the measured shifts of 12 sites. It misses those by nearly a fifth of their range, so the shift isn't given as a value."]}, "run_times": {"this_property": ["r²SCAN single point with electric field gradients (12 atoms, 588 k-points): 34 s on 4 vCPUs (AMD EPYC).", "r²SCAN single point with electric field gradients on a coarser k-mesh as a check (12 atoms, 320 k-points): 78 s on 4 vCPUs (Intel Xeon).", "r²SCAN single point (12 atoms, 320 k-points): 19 s on 16 vCPUs (AMD EPYC).", "Together these used 13 vCPU-minutes."]}}